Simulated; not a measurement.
{"formula": "Y3Cu4Si2", "space_group": "C2/m", "property": "Bader charges", "method": {"name": "r²SCAN, with Bader's analysis of the density", "program": "our DFT code", "known_error": "In our tests on over 100 crystals, our DFT code's and VASP's mean charges of an element differed by 0.01 e in the median, and by about 0.3 e at most, in perchlorates, where our DFT code's match a calculation with all the electrons."}, "notes": ["A Bader charge is not an oxidation state: in a salt it's usually smaller, and in an alloy it also counts how the atoms share the space.", "Our own script averages the atoms' charges, and gives any maximum of the density on a bond between two like atoms of a non-metal or metalloid to those atoms.", "Electrons between the atoms, as in an electride, count as an atom's unless the density has a maximum there."], "structure": {"cell": {"a": 10.369, "b": 4.126, "c": 8.164, "beta": 107.98}, "sites": [["Y", "2a", 0, 0, 0], ["Y", "4i", 0.3352, 0, 0.3345], ["Cu", "4i", 0.057, 0, 0.3862], ["Cu", "4i", 0.2814, 0, 0.9403], ["Si", "4i", 0.3904, 0, 0.7218]], "relaxed_in": "r²SCAN", "starting_structure": "a calculated one from the Alexandria database"}, "values": {"mean_charges_e": {"Y": 1.73, "Cu": -0.75, "Si": -1.11}, "mean_basin_volumes_Å3": {"Y": 15.3, "Cu": 18.5, "Si": 23.0}}, "ground_state": {"method": "r²SCAN", "program": "our DFT code", "energy_above_hull_meV_per_atom": 26, "magnetic_order": "none"}, "run_times": {"this_property": ["Our DFT code, r²SCAN single point with Bader charges (9 atoms, 576 k-points): 16 s on 16 vCPUs (AMD EPYC)."]}}